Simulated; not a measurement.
{"reaction": "[BeF2]2 → 2 BeF2", "what": "Splitting the dimer of beryllium difluoride, in the gas", "about": "Each species is calculated as one uncharged molecule in vacuum, in its lowest form found, whatever its form in a real solid, liquid or vapour. Molecules are chosen to fill series, and some have never been made.", "series": ["Splitting the dimer of MF2, in the gas", "Splitting the dimer of BeZ2, in the gas"], "method": {"program": "The DFT code, in Gaussian basis sets, with all electrons and scalar relativity (X2C).", "structures": "Shapes, conformers and spins were searched with the learned potential OrbMol-v2. The lowest few of each spin were then relaxed in PBE0-D3(BJ), which also gave the harmonic vibrations. That used x2c-TZVPPall on C and H, and the energies' basis on other atoms.", "energies": "Single points on those structures, each with a search for lower electronic states, in x2c-TZVPPall (quadruple zeta from K on) with added diffuse functions, and with no counterpoise correction. Open shells are unrestricted, and so is a singlet where that lowers it. Each species has the spin that is lowest in ωB97M-V, which is the main method. ωB97M(2) is a double hybrid.", "CCSD(T)": "On restricted Hartree–Fock orbitals, in x2c-TZVPPall, plus MP2's change on going to x2c-QZVPPall with added diffuse functions. Hf to Hg instead have cc-pwCVTZ-PP and cc-pwCVQZ-PP, with core potentials. The valence is correlated, with any shells just under it, and the rest is frozen. It isn't extrapolated to a complete basis.", "thermal_terms": "An ideal gas at 1 bar, of rigid rotors with PBE0-D3(BJ)'s unscaled harmonic vibrations. The entropy of modes under about 100 cm⁻¹ is damped by Grimme's formula. Only one conformer counts, so entropies and free energies of floppy molecules are rough. All the methods share these terms, and the spin–orbit shift.", "charges_and_bond_orders": "Intrinsic charges and spin populations come from the DFT code's own form of intrinsic atomic orbitals, and bond orders are Wiberg–Mayer indices in similar orbitals.", "spin_orbit_coupling": "Only degenerate radicals' first-order lowering is counted, from their PBE0 orbitals, or for a free atom from the DFT code's built-in PBE atom."}, "check_against_measurements": "This reaction counts as unchecked, as the check had too few cases like it. On 20 measured enthalpies of splitting dimers (halides of Li, Na, K, Al, Ga, In, Sn and Fe, and Al2Me6), ωB97M-V is off by a mean of 5 kJ/mol (3.1%), and passes the marks that were set beforehand.", "check_of_the_search": "Of 139 random reactions that were searched again, with 2.5 times the effort and other random starts, 0 of 263 species and 2 of 32 saddles came out over 4 kJ/mol lower. The largest fall in a barrier was 41 kJ/mol (13%). The reaction enthalpies moved by a mean of 0.1 kJ/mol (0.04%). That leaves out 1 whose repeat hadn't ended.", "products_less_reactants": {"enthalpy_at_298_K_kJ_per_mol": {"ωB97M-V": 147.6, "PBE0-D3(BJ)": 150.2, "r²SCAN-D4": 157.8, "ωB97M(2)": 144.8, "CCSD(T)": 150.0}, "agreement": "The 5 values agree on its sign. They span 13 kJ/mol, or 9% of ωB97M-V's.", "its_parts_kJ_per_mol": {"ωB97M-V electronic energy": 151.0, "spin–orbit shift": 0.0, "PBE0-D3(BJ) zero-point energy": -6.7, "heating to 298 K": 3.3}, "PBE0-D3(BJ)_entropy_at_298_K_J_per_mol_K": 141, "ωB97M-V_Gibbs_energy_at_1_bar_kJ_per_mol": {"298 K": 106, "500 K": 76, "700 K": 47}, "D3(BJ)_dispersion's_part_of_PBE0's_value_kJ_per_mol": 4.2}, "ceilings_on_the_rate": {"method": "A rough ceiling, as no path was searched: the equilibrium constant, times the rate at which the two products would rejoin if every collision of hard spheres 5 Å across did so, and at most kT/h. A barrier to rejoining, a change of spin or the need to line up makes the real rate lower, perhaps by powers of ten. It's the forward rate alone, in the high-pressure limit, so a small molecule at a reactor's pressure can be far slower, and a surface far faster. The rates aren't checked against measurements, and an error of 10 kJ/mol changes one 8-fold at 300 °C. The methods share their entropies, whose error can be tenfold too, and isn't in the spread.", "200 °C": {"log10_of_the_rate_per_s": {"ωB97M-V": 0.7, "PBE0-D3(BJ)": 0.5, "r²SCAN-D4": -0.4, "ωB97M(2)": 1.0, "CCSD(T)": 0.5}, "spread_across_methods_in_powers_of_ten": 1.4, "in_ωB97M-V": {"set_by": "the products' parting", "ΔH_kJ_per_mol": 147, "log10_of_the_prefactor_of_exp(−ΔH/RT)_per_s": 17.0}}, "300 °C": {"log10_of_the_rate_per_s": {"ωB97M-V": 3.6, "PBE0-D3(BJ)": 3.3, "r²SCAN-D4": 2.6, "ωB97M(2)": 3.8, "CCSD(T)": 3.3}, "spread_across_methods_in_powers_of_ten": 1.2, "in_ωB97M-V": {"set_by": "the products' parting", "ΔH_kJ_per_mol": 146, "log10_of_the_prefactor_of_exp(−ΔH/RT)_per_s": 16.9}}, "400 °C": {"log10_of_the_rate_per_s": {"ωB97M-V": 5.5, "PBE0-D3(BJ)": 5.3, "r²SCAN-D4": 4.7, "ωB97M(2)": 5.7, "CCSD(T)": 5.3}, "spread_across_methods_in_powers_of_ten": 1.0, "in_ωB97M-V": {"set_by": "the products' parting", "ΔH_kJ_per_mol": 146, "log10_of_the_prefactor_of_exp(−ΔH/RT)_per_s": 16.8}}}, "species": [{"species": "[BeF2]2", "name": "beryllium difluoride dimer", "formula": "Be2F4", "spin": "singlet", "starts_relaxed": {"by the learned potential": 56, "by DFT, until clearly higher": 3}, "in_PBE0-D3(BJ)": {"bonds_to_the_centre": [{"ligand": "F", "count": 2, "distances_Å": {"Be–F": 1.381}, "bond_order": 0.33, "relaxed_force_constant_N_per_m": 535, "ligand's_intrinsic_charge_e": -0.87}, {"ligand": "F", "count": 2, "binds": "bridging", "distances_Å": {"Be–F": [1.561, 1.561]}, "sum_of_those_bonds'_orders": 0.38, "ligand's_intrinsic_charge_e": -0.83}], "angles_degrees": {"F–Be–F": [91, 134]}, "distance_between_the_centres_Å": 2.185, "bond_order_between_the_centres": 0.0, "centre's_charge_e": {"intrinsic": 1.7, "Bader": 1.77}, "dipole_moment_D": 0.01, "highest_filled_level_eV": -11.49, "orbital_gap_eV": 10.56, "zero_point_energy_kJ_per_mol": 41.8, "entropy_at_298_K_J_per_mol_K": 315, "strongest_harmonic_infrared_bands_[cm⁻¹,km/mol]": [[182, 28], [495, 221], [537, 48], [843, 404], [1282, 827]], "atoms_Å": "Be 0.000 0.000 0.000; F 1.084 -0.104 -0.849; F -0.633 1.162 0.827; Be -1.713 0.163 1.347; F -2.794 0.265 2.200; F -1.081 -0.999 0.518"}}, {"species": "BeF2", "name": "beryllium difluoride", "formula": "BeF2", "spin": "singlet", "starts_relaxed": {"by the learned potential": 8, "by DFT, until clearly higher": 3}, "in_PBE0-D3(BJ)": {"bonds_to_the_centre": [{"ligand": "F", "count": 2, "distances_Å": {"Be–F": 1.378}, "bond_order": 0.34, "relaxed_force_constant_N_per_m": 552, "ligand's_intrinsic_charge_e": -0.87}], "angles_degrees": {"F–Be–F": [180]}, "centre's_charge_e": {"intrinsic": 1.74, "Bader": 1.76}, "dipole_moment_D": 0.0, "highest_filled_level_eV": -11.78, "orbital_gap_eV": 11.01, "zero_point_energy_kJ_per_mol": 17.6, "entropy_at_298_K_J_per_mol_K": 228, "strongest_harmonic_infrared_bands_[cm⁻¹,km/mol]": [[324, 322], [1568, 384]], "atoms_Å": "Be 0.000 0.000 0.000; F -1.222 0.146 0.621; F 1.222 -0.146 -0.621"}}], "notes_on_the_results": {"remarks": ["The dimer is bridged by 2 F."]}, "run_times": ["search over shapes, conformers and spins, with the learned potential OrbMol-v2, 2 runs (3 to 6 atoms): 12 to 73 s each on 4 vCPUs (AMD EPYC).", "PBE0-D3(BJ) relaxations and vibrations, in the DFT code, 2 runs (3 to 6 atoms): 34 to 102 s each on 4 vCPUs (AMD EPYC).", "single points in four functionals, with PBE0's charges and bond orders, in the DFT code, 2 runs (3 to 6 atoms): 15 to 19 s each on 4 vCPUs (AMD EPYC).", "CCSD(T) in a triple-zeta basis, and MP2 in a quadruple-zeta one, in the DFT code (6 atoms): 19 s on 8 vCPUs (AMD EPYC).", "CCSD(T) in a triple-zeta basis, and MP2 in a quadruple-zeta one, in the DFT code (3 atoms): 6 s on 4 vCPUs (AMD EPYC)."]}